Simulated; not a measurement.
{"formula": "Cr2O3", "space_group": "R-3c", "property": "core-level binding energy in X-ray photoemission", "of": {"line": "Cr 2p3/2"}, "method": {"name": "r²SCAN+U (U = 1 eV on Cr) without the valence electrons' spin–orbit coupling, with a core electron taken out of one atom in a supercell of 80 atoms, and the valence electrons relaxed (ΔSCF)", "program": "dft", "known_error": "We have set no line with a U against a measurement. Without one, r²SCAN's own energies in crystals with a gap were usually too high, by up to 1.3 eV for a 1s line and 3.8 for others."}, "notes": ["The spins were started in the crystal's antiferromagnetic order. The calculated moment on Cr, if it is real, would split the line into a multiplet. The hole's spin is lined up with it in the cheaper way, and only that one energy is given. Whether the hole leaves its atom in the same spin state isn't checked.", "Counted from the valence band's top, an energy tells as much of that top as of the atom's charge, and a spectrum that is counted from the Fermi level would lie higher.", "The energies are the calculation's own, with no measured line to set their scale. In the supercell, the DFT code's search for a lower state of the electrons was off. Satellites, vibrations and surfaces are left out.", "The remaining notes are on the crystal's structure and ground state.", "In our tests on oxides, the gap in r²SCAN with a U missed measured ones by 0.5 eV on average, and was about as often too wide as too narrow.", "r²SCAN+U can choose the wrong magnetic order, or give one to a crystal that really has none."], "structure": {"cell": {"a": 4.967, "c": 13.635}, "sites": [["Cr", "12c", 0, 0, 0.1525], ["O", "18e", 0.3057, 0, 0.25]], "relaxed_in": "r²SCAN+U (U = 1 eV on Cr)", "starting_structure": "a measured one from the Crystallography Open Database"}, "values": {"binding_energy_from_the_valence_band_top_eV": 576.9, "counted_from": "the valence band's top"}, "ground_state": {"method": "r²SCAN+U", "program": "dft", "energy_above_hull_meV_per_atom": 0, "magnetic_order": "antiferromagnetic"}, "notes_on_the_results": {"notes": ["The same calculation in plain r²SCAN gives 577.01 eV.", "The hole leaves the supercell charged. The DFT code adds 0.34 eV for its periodic images, with the electrons' permittivity of 6.6 to 6.9 that it gives in PBEsol+U."]}, "run_times": {"this_property": ["r²SCAN+U single point (10 atoms, 72 k-points, spin-polarised): 7 s on 4 vCPUs (AMD EPYC).", "PBEsol+U DFPT permittivity and Born charges with their ground state (10 atoms, 98 k-points, further k-points of its own for the field's response, spin-polarised): 27 s on 4 vCPUs (AMD EPYC).", "pydefect, image-charge correction: 2 s on 4 vCPUs (AMD EPYC).", "r²SCAN+U ΔSCF core-level binding energy from a ground state and a core-hole run (80 atoms, 9 k-points, spin-polarised): 2.6 min on 16 vCPUs (AMD EPYC).", "r²SCAN single point (10 atoms, 72 k-points, spin-polarised): 7 s on 4 vCPUs (AMD EPYC).", "r²SCAN ΔSCF core-level binding energy from a ground state and a core-hole run (80 atoms, 9 k-points, spin-polarised): 2.4 min on 16 vCPUs (AMD EPYC).", "Together these used 83 vCPU-minutes."]}}